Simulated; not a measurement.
{"subject": "Diffusion of one Cu adatom on W(110) with In in a quarter of its top layer", "series": ["Adatoms on W(110) with In in a quarter of its top layer, in which the adatom changes", "Cu adatoms on W(110), with a solute in a quarter of its top layer, in which the solute changes"], "substrate": "The cell has In₄W₆₀ and one adatom, in 10.95 × 10.95 Å at 109°, and is 22.2 Å high. It was cut from the bcc crystal (a = 3.162 Å in r²SCAN+rVV10), with close-packed rows along x, and its lowest 32 atoms are held. The added element's arrangement is a chosen model, p(2×2), and wasn't compared with others, such as mixed, clustered or misfitted ones. The clean slab was relaxed in each semilocal method, also from one random shake, which found nothing lower by over 0.02 eV. No other reconstruction was tried, whatever the real face does.", "method": {"r²SCAN+rVV10": "Plane-wave PAW in the DFT code, with a cutoff of 450 eV (the middle of a smooth one), 3 × 3 k-points centred on Γ, Gaussian smearing of 0.15 eV extrapolated to zero, and a dipole correction. Sites and saddles were run without spin, unless a test of each found a lower magnetic state. Each site and saddle is converged to 0.03 eV/Å on DFT's own forces, and each saddle's DFT curvature along its path is negative or nearly zero, unless a doubt says otherwise. Forces had an SCF tolerance of 1e-6 eV an atom, which is looser than the default. Each energy had the default, and the program's search for lower electronic states.", "PBEsol": "Converged in the same way at its own lattice constant (-0.2%), with a cutoff of 420 eV. Its points began at r²SCAN+rVV10's, and it had no search of its own for other sites or paths.", "RPBE": "Converged in the same way at its own lattice constant (+1.1%), with a cutoff of 420 eV. Its points began at r²SCAN+rVV10's, and it had no search of its own for other sites or paths.", "search": "The learned potential PET-MAD-S v1.6.0, corrected to this case's 15 r²SCAN+rVV10 points, proposed the structures. From 14 unlike places it found 1 site and traced 3 paths between sites, and 2 exchanges with one surface atom, of which DFT followed the lowest if it came within about 0.6 eV of the hops. Every energy here is DFT's, but which sites a saddle joins, and the stability of each point in other directions, rest on that corrected potential. An exchange that DFT didn't follow can still end far below the adatom's lowest site.", "left_out": "The energies have no zero-point or thermal part, and no spin–orbit coupling. The cell is neutral, and the surface has no defects but those named."}, "known_errors": ["No measurement on a strained, capped, alloyed or partly covered metal was compared. Against 87 measured barriers on flat faces, mostly of metals, r²SCAN+rVV10's median error is 26% (0.08 eV), more often too high than too low, which misses our mark of 20%. Between cases that share an adatom or a substrate and differ by over 0.1 eV, it has the right order in 169 of 186 pairs, with a mean error of 47% of the mean difference. The measurements have errors too, and those of different laboratories sometimes differ severalfold. On the 67 that all three have, the median errors are 25% in r²SCAN+rVV10, 26% in PBEsol and 19% in RPBE.", "Against 26 measured adsorption energies of metal atoms, nearly all on metals, r²SCAN+rVV10's median error is 26% (0.53 eV; always guessing the measured median gives 15%), and it binds too strongly in 21. That misses our mark of 10%.", "A harder search from other starts, begun on another potential, was made for 24 random cases of this sort. It changed none of 31 barriers by over 0.03 eV, and 2 more had a value in only one of the searches. Rearranged structures are only met by chance, and it met one over 0.1 eV below the usual search's lowest in 1 of those cases. In one its lowest site was 1.6 eV (20%) higher.", "In 15 random cases on flat metals, two more layers with a finer k-mesh and more vacuum changed barriers by a mean of 0.01 eV (2% of their mean size) and at most 0.03 eV, and adsorption energies by a mean of 0.04 eV (1% or less of their mean size) and at most 0.14 eV. In 1 case the larger cell gave no barrier. In one more the two cells' lowest sites were unlike structures, 2.8 eV apart.", "In 11 random cases on flat metals, a wider cell changed barriers by a mean of 0.01 eV (3% of their mean size) and at most 0.07 eV, and adsorption energies by a mean of 0.04 eV (1% of their mean size) and at most 0.11 eV. In one more the two cells' lowest sites were unlike structures, 1.1 eV apart."], "meanings": "An adsorption energy is from the clean slab and the free atom, and is negative where the atom binds. A barrier for hopping is the highest saddle on the lowest route that was found from the adatom's lowest site to a copy of it, less that site's energy. A structure counts as rearranged, and not as a site, if an atom of the slab has left its place, or if the adatom lies over 2 Å below where it would touch the slab from above (by covalent radii).", "energies_eV": {"barrier for hopping, in the easiest direction": {"r²SCAN+rVV10": 0.811, "PBEsol": 0.832, "RPBE": 0.687}, "adsorption energy": {"r²SCAN+rVV10": -3.798, "PBEsol": -3.825, "RPBE": -2.966}}, "agreement_between_methods": ["The barrier for hopping spans 0.145 eV among these 3 methods, or 19% of their mean size.", "The adsorption energy spans 0.859 eV among these 3 methods, or 24% of their mean size.", "They agree on the sign of each energy that more than one of them gives."], "rates_per_second": {"about": "At 25, 100, 250 and 400 °C, for crossing one copy of that saddle from the site that its barrier counts from, by transition-state theory with no tunnelling or recrossing. Every method takes r²SCAN+rVV10's prefactors, which treat the adatom alone, on a held slab, as a quantum harmonic oscillator. The prefactors haven't been checked against measurements, and an error of 0.1 eV in a barrier changes a rate 49-fold at 25 °C and 5.6-fold at 400 °C.", "hopping, in the easiest direction": {"prefactor": "3.5e12, 3.5e12, 3.5e12, 3.5e12 (from vibrations of 2.8, 3.4 and 5.3 THz at the site, and 2.4 and 5.9 THz across the saddle)", "r²SCAN+rVV10": "6.9e-2, 3.9e1, 5.4e4, 3.0e6", "PBEsol": "3.0e-2, 2.0e1, 3.4e4, 2.1e6", "RPBE": "8.6e0, 1.8e3, 8.4e5, 2.5e7", "fastest_over_slowest": "2.8e2, 91, 25, 12"}}, "routes_in_r²SCAN+rVV10": {"barrier for hopping, in the easiest direction": "Routes of this height span the whole plane. On the corrected potential one of them has 2 moves, of 3.2 and 3.2 Å, and advances by (3.6, 5.2) Å."}, "sites_and_saddles_in_r²SCAN+rVV10": {"lowest site": {"place": "0.4 Å from a long bridge (the lattice's own site)", "nearest_neighbours_A": "2 W at 2.55, 1 W at 2.62, 1 In at 2.83", "height_over_the_clean_slab's_outermost_atom_A": 1.12, "most_displaced_atom_of_the_slab": "W, by 0.14 Å", "adatom's_Bader_charge_e": -0.27, "adatom's_Hirshfeld_moment_muB": 0.0, "change_in_the_work_function_eV": -0.19, "atoms_around_the_adatom_A": "Cu 0.00 0.00 0.00; W -0.69 -1.62 -1.84; W 1.30 1.19 -1.84; W -1.55 1.10 -1.80; In 2.11 -1.49 -1.16; In -3.39 -1.49 -1.06; In 0.28 3.70 -1.07; W 0.34 -0.24 -3.93"}, "saddle of the hop": {"energy_over_the_lowest_site_eV": 0.811, "place": "0.6 Å from the site atop an atom", "nearest_neighbours_A": "1 W at 2.37", "height_over_the_clean_slab's_outermost_atom_A": 1.56, "most_displaced_atom_of_the_slab": "In, by 0.07 Å", "adatom's_Bader_charge_e": -0.11, "adatom's_Hirshfeld_moment_muB": 0.0, "change_in_the_work_function_eV": -0.33, "adatom's_rough_share_of_the_motion_along_the_path": 0.95, "atoms_around_the_adatom_A": "Cu 0.00 0.00 0.00; W -0.64 -0.02 -2.28; In 2.17 -0.03 -1.55; W 0.30 -2.58 -2.24; W 1.18 2.53 -2.29; In -3.35 0.04 -1.50; W -1.56 2.57 -2.25; W -2.44 -2.52 -2.30"}}, "clean_surface": {"work_function_eV": {"r²SCAN+rVV10": 4.71, "PBEsol": 4.68, "RPBE": 4.39}}, "free_atom": {"moment_muB": {"r²SCAN+rVV10": 1.0, "PBEsol": 1.0, "RPBE": 1.0}}, "run_times": ["r²SCAN+rVV10 relaxation of a bulk metal in the DFT code (1 atoms): 9 s on 8 vCPUs (AMD EPYC).", "r²SCAN+rVV10 relaxation of a clean slab (64 atoms): 422 s on 16 vCPUs (AMD EPYC).", "search for sites and paths on the learned potential PET-MAD-S v1.6.0 (65 atoms): 269 s on 8 vCPUs (AMD EPYC).", "r²SCAN+rVV10 single points that steer the search in the DFT code, 3 runs (65 atoms): 68 to 452 s each on 16 vCPUs (AMD EPYC, Intel Xeon).", "search for sites and paths on the learned potential PET-MAD-S v1.6.0, corrected to the DFT points so far, 2 runs (65 atoms): 226 to 230 s each on 8 vCPUs (AMD EPYC, Intel Xeon).", "r²SCAN+rVV10 points that settle a minimum, and its search for lower states, in the DFT code (65 atoms): 365 s on 16 vCPUs (AMD EPYC).", "r²SCAN+rVV10 points that settle a saddle, and its search for lower states, in the DFT code (65 atoms): 659 s on 16 vCPUs (AMD EPYC).", "r²SCAN+rVV10 single point of a clean slab, with the search for lower states, in the DFT code (64 atoms): 798 s on 16 vCPUs (Intel Xeon).", "r²SCAN+rVV10 states of a free atom in the DFT code (1 atoms): 31 s on 8 vCPUs (AMD EPYC).", "r²SCAN+rVV10 single points for the adatom's vibrations in the DFT code, 2 runs (65 atoms): 196 to 440 s each on 16 vCPUs (AMD EPYC, Intel Xeon).", "PBEsol relaxation of a bulk metal in the DFT code (1 atoms): 8 s on 8 vCPUs (AMD EPYC).", "PBEsol relaxation of a clean slab, 2 runs (64 atoms): 24 to 230 s each on 16 vCPUs (AMD EPYC).", "PBEsol single point of a clean slab, with the search for lower states, in the DFT code (64 atoms): 230 s on 16 vCPUs (AMD EPYC).", "PBEsol states of a free atom in the DFT code (1 atoms): 11 s on 8 vCPUs (AMD EPYC).", "PBEsol points that settle a minimum, and its search for lower states, in the DFT code (65 atoms): 203 s on 16 vCPUs (AMD EPYC).", "PBEsol points that settle a saddle, and its search for lower states, in the DFT code (65 atoms): 243 s on 16 vCPUs (AMD EPYC).", "RPBE relaxation of a bulk metal in the DFT code (1 atoms): 7 s on 8 vCPUs (AMD EPYC).", "RPBE relaxation of a clean slab, 2 runs (64 atoms): 30 to 377 s each on 16 vCPUs (AMD EPYC, Intel Xeon).", "RPBE single point of a clean slab, with the search for lower states, in the DFT code (64 atoms): 758 s on 16 vCPUs (Intel Xeon).", "RPBE states of a free atom in the DFT code (1 atoms): 11 s on 8 vCPUs (AMD EPYC).", "RPBE points that settle a minimum, and its search for lower states, in the DFT code (65 atoms): 266 s on 16 vCPUs (AMD EPYC).", "RPBE points that settle a saddle, and its search for lower states, in the DFT code (65 atoms): 301 s on 16 vCPUs (AMD EPYC)."]}